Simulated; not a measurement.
{"formula": "CdIn2Te4", "space_group": "I-4", "property": "core-level binding energy in X-ray photoemission", "of": {"line": "Cd 3d5/2"}, "method": {"name": "HSE06 without the valence electrons' spin–orbit coupling, with a core electron taken out of one atom in a supercell of 56 atoms, and the valence electrons relaxed (ΔSCF)", "program": "dft", "known_error": "In our tests without moments, this calculation in HSE06 put 15 measured lines of elements past Ti too low by 0.4 to 2.8 eV, so only differences between one element's crystals should be set against measurements."}, "notes": ["The hole leaves the supercell charged. The DFT code adds 0.19 eV for its periodic images, with the electrons' permittivity of 8.4 to 8.5 that it gives in r²SCAN.", "Counted from the valence band's top, an energy tells as much of that top as of the atom's charge, and a spectrum that is counted from the Fermi level would lie higher.", "If the valence band's top is mainly of the p states of Te, spin–orbit coupling would raise it, and the energy with it, by tenths of an eV.", "The energies are the calculation's own, with no measured line to set their scale. In the supercell, the DFT code's search for a lower state of the electrons was off. Satellites, vibrations and surfaces are left out.", "The remaining notes are on the crystal's structure and ground state.", "The gap in r²SCAN+rVV10 is typically 20 to 30% too narrow, by our tests.", "With spin–orbit coupling a gap in r²SCAN+rVV10 is usually too narrow, so it needn't be nearer the real one than the gap without."], "values": {"binding_energy_from_the_valence_band_top_eV": 402.17, "counted_from": "the valence band's top"}, "structure": {"cell": {"a": 6.292, "c": 12.475}, "sites": [["Cd", "2a", 0, 0, 0], ["In", "2b", 0, 0, 0.5], ["In", "2c", 0, 0.5, 0.25], ["Te", "8g", 0.2236, 0.2721, 0.6376]], "relaxed_in": "r²SCAN+rVV10", "starting_structure": "a measured one from the Crystallography Open Database"}, "ground_state": {"method": "r²SCAN+rVV10", "program": "dft", "energy_above_hull_meV_per_atom": 0, "magnetic_order": "none"}, "notes_on_the_results": {"notes": ["The same calculation in plain r²SCAN gives 404.65 eV. Part of that difference is the core's own, and alike in all of the element's crystals."]}, "run_times": {"this_property": ["HSE06 single point (7 atoms, 72 k-points): 24 s on 16 vCPUs (AMD EPYC).", "r²SCAN DFPT permittivity and Born charges with their ground state (7 atoms, 75 k-points, 6×6×6 k-mesh for the density and further k-points of its own for the field's response): 34 s on 16 vCPUs (AMD EPYC).", "pydefect, image-charge correction: 2 s on 4 vCPUs (AMD EPYC).", "HSE06 ΔSCF core-level binding energy from a ground state and a spin-polarised core-hole run (56 atoms, 9 k-points): 75 min on 32 vCPUs (Intel Xeon).", "r²SCAN+rVV10 single point (7 atoms, 72 k-points): 14 s on 4 vCPUs (Intel Xeon).", "r²SCAN single point (7 atoms, 72 k-points): 14 s on 4 vCPUs (Intel Xeon).", "r²SCAN ΔSCF core-level binding energy from a ground state and a spin-polarised core-hole run (56 atoms, 9 k-points): 4.2 min on 16 vCPUs (Intel Xeon).", "Together these used 41 vCPU-hours."]}}